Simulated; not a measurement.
{"formula": "SrH2", "space_group": "Pnma", "property": "spin–orbit splittings at the band edges", "method": {"name": "r²SCAN with spin–orbit coupling", "program": "dft", "known_error": "In our tests on 11 semiconductors with no atom heavier than tellurium, r²SCAN's split-off energies were typically 5% under the measured ones (in Carrier and Wei, arXiv:cond-mat/0403409), while its gaps are usually too narrow, and its spin splittings have had only one test against measurement (Sakano et al., arXiv:1205.3005)."}, "notes": ["The bands, and so the gap, were made self-consistent with spin–orbit coupling, with no atom moved.", "The crystal has an inversion, which with time reversal keeps every level twofold, so no band's spins are split.", "Coordinates of k are in the reciprocal axes of the conventional cell.", "The remaining notes are on the crystal's structure and ground state.", "The gap in r²SCAN is typically 20 to 30% too narrow, by our tests."], "values": {"r²SCAN_gap_without_the_coupling_eV": 3.65, "r²SCAN_gap_with_the_coupling_eV": 3.64, "valence_top_at": "Γ", "conduction_bottom_at": "near k = (0.42, 0.36, 0)", "valence_spin_splitting_meV": 0, "valence_spin_splitting_coefficient_α_eV_Å": 0, "conduction_spin_splitting_meV": 0, "conduction_spin_splitting_coefficient_α_eV_Å": 0}, "structure": {"cell": {"a": 6.347, "b": 3.842, "c": 7.301}, "sites": [["Sr", "4c", 0.2393, 0.25, 0.1119], ["H", "4c", 0.3551, 0.25, 0.4281], ["H", "4c", 0.473, 0.25, 0.8224]], "relaxed_in": "r²SCAN", "starting_structure": "a measured one, of the deuterated compound, from the Crystallography Open Database"}, "ground_state": {"method": "r²SCAN", "program": "dft", "energy_above_hull_meV_per_atom": 0, "magnetic_order": "none"}, "notes_on_the_results": {"notes": ["Without the coupling, neither edge is a threefold level that lies clear of the other bands, so no split-off energy is given."]}, "run_times": {"this_property": ["r²SCAN+SOC single point with band energies (12 atoms, 54 k-points, with a search for the band edges over many further k-points): 6 s on 16 vCPUs (AMD EPYC)."]}}